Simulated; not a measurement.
{"formula": "Mg", "space_group": "P6_3/mmc", "property": "the elastic constants, and the bulk, shear and Young's moduli, in HSE06+D3", "method": {"name": "small strains in HSE06, starting from the crystal as relaxed in HSE06+D3", "program": "dft", "run_in": "HSE06+D3", "as_run": ["The DFT code strained the relaxed crystal in HSE06+D3. Its stresses are corrected for a coarse k-mesh by runs of r²SCAN+rVV10. r²SCAN has next to no gap there, so that correction is rough."], "in_general": "The crystal is relaxed in HSE06, with D3 dispersion if its ground state is in HSE06+D3 or has layers, chains or molecules, and strained slightly along each independent direction, in its magnetic order. Each cell's atoms are relaxed on a coarse k-mesh, and r²SCAN's change of stress on a fine one corrects for that, except in magnetic, correlated or nearly gapless insulators. The moduli are Hill's means at 0 K. The DFT code relaxes the crystal and each strained cell's atoms, and gives the stresses. Our own scripts combine them and fit the constants."}, "caution": "Some of these results are doubtful; see the notes after them.", "values": {"bulk_modulus_in_HSE06+D3_in_GPa": 43, "shear_modulus_in_HSE06+D3_in_GPa": 25, "Young's_modulus_in_HSE06+D3_in_GPa": 63}, "structure": {"cell": {"a": 3.136, "c": 5.001}, "sites": [["Mg", "2c", "1/3", "2/3", 0.25]], "relaxed_in": "HSE06+D3", "starting_structure": "a measured one from the Crystallography Open Database"}, "notes_on_the_results": {"notes": ["The DFT code strained the relaxed crystal in HSE06+D3. Its stresses are corrected for a coarse k-mesh by runs of r²SCAN+rVV10. r²SCAN has next to no gap there, so that correction is rough.", "Elastic constants in GPa (atoms relaxed under strains of about 2%, x along a and y in the plane of a and b): C₁₁ = 72.9, C₁₂ = 29.7, C₁₃ = 23.2, C₃₃ = 86.3, C₄₄ = 26.6.", "A polycrystal, by Hill's mean: bulk modulus 42.7 GPa, shear modulus 25.1 GPa, Young's modulus 63.0 GPa, Poisson's ratio 0.25.", "With 1,764 k-points on the coarse mesh in place of 1,176, the bulk and shear moduli are 42.7 and 25.3 GPa, and single strains' stiffnesses move by up to 3%.", "Held at the hybrid's lattice and not its own, and with its atoms relaxed, r²SCAN+rVV10 gives a bulk modulus of 49.1 GPa and a shear modulus of 26.1 GPa."], "on_the_method": {"caveats": ["With 1,764 k-points on the coarse mesh in place of 1,176, the bulk and shear moduli are 42.7 and 25.3 GPa, and single strains' stiffnesses move by up to 3%."]}}, "run_times": {"this_calculation": ["r²SCAN+rVV10 relaxation in a fixed cell for the elastic constants, 5 runs (2 atoms, 10,816 k-points): from 2 s (1 step) to 34 s (4 steps) on 16 vCPUs (AMD EPYC), summing to 60 s.", "HSE06+D3 relaxation in a fixed cell for the elastic constants, 4 runs (2 atoms, 1,176 k-points): from 11 s (1 step) to 63 s (2 steps) on 16 vCPUs (AMD EPYC), summing to 2.2 min.", "r²SCAN+rVV10 single point for the elastic constants, 10 runs (2 atoms): from 2 s (1,176 k-points) to 10 s (1,764 k-points) on 4 vCPUs, summing to 47 s.", "r²SCAN+rVV10 single point for the elastic constants, 2 runs (2 atoms, 10,816 k-points): 8 to 16 s each on 16 vCPUs (AMD EPYC).", "HSE06+D3 single point for the elastic constants, 4 runs (2 atoms, 1,764 k-points): 19 to 60 s each on 16 vCPUs (Intel Xeon), summing to 2.6 min.", "Together these used 1.7 vCPU-hours."]}}